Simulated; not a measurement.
{"formula": "Ba2CaCeGd2Cu2Ti2O14", "space_group": "P4mm", "property": "magnetic ground state among collinear orders", "method": {"name": "r²SCAN+U (U = 3 eV on Cu and 1.4 eV on Ti)", "program": "dft", "known_error": "It can choose the wrong order, or give one to a crystal that really has none, and on three antiferromagnets of divalent Cu in our tests, r²SCAN with a U made the strongest coupling 1.3 to 1.9 times the measured one."}, "notes": ["The moments are spins alone, and a site's is that within a sphere whose radius is about 0.4 of its atom's shortest bond.", "A label such as Gd1 counts that element's sites, in the structure's order.", "In our tests on ten oxides and oxychlorides of divalent Cu, the gap in r²SCAN with a U missed measured ones by 0.4 eV on average, and was from 1.0 too narrow to 0.4 too wide."], "caution": "Some of these results are doubtful; see the notes after them.", "values": {"magnetic_order": "antiferromagnetic", "kind_of_order_is_decided_in_this_method": true, "net_moment_μB_per_formula_unit": 0.0, "site_moments_μB": {"Gd1": [6.88, -6.88], "Gd2": [6.77, -6.77], "Cu1": [0.59, -0.59], "Cu2": [0.59, -0.59]}, "list_of_orders": [{"order": "the ground state's order (spins opposed in all of the Cu1–Cu1 pairs at 3.88 Å, all of the Cu2–Cu2 pairs at 3.88 Å, half of the Cu1–Cu2 pairs at 6.65 Å, half of the Cu2–Gd1 pairs at 3.25 Å, all of the Cu1–Gd1 pairs at 4.32 Å and half of the Cu1–Gd2 pairs at 6.69 Å)", "energy_meV_per_magnetic_atom": -62}, {"order": "spins opposed in all of the Cu1–Cu1 pairs at 3.88 Å, all of the Cu2–Cu2 pairs at 3.88 Å, half of the Cu1–Cu2 pairs at 6.65 Å, half of the Cu2–Gd1 pairs at 3.25 Å, none of the Cu1–Gd1 pairs at 4.32 Å and half of the Cu1–Gd2 pairs at 6.69 Å", "energy_meV_per_magnetic_atom": -62}, {"order": "spins opposed in half of the Cu1–Cu1 pairs at 3.88 Å, half of the Cu2–Cu2 pairs at 3.88 Å, half of the Cu1–Cu2 pairs at 6.65 Å, half of the Cu2–Gd1 pairs at 3.25 Å, all of the Cu1–Gd1 pairs at 4.32 Å and half of the Cu1–Gd2 pairs at 6.69 Å", "energy_meV_per_magnetic_atom": -30}, {"order": "parallel spins (0.2 to 0.6 μB on Cu)", "energy_meV_per_magnetic_atom": 0}]}, "structure": {"cell": {"a": 3.882, "c": 20.554}, "sites": [["Ba", "1a", 0, 0, 0], ["Ba", "1b", 0.5, 0.5, 0.487], ["Ca", "1a", 0, 0, 0.8113], ["Ce", "1b", 0.5, 0.5, 0.3037], ["Gd", "1a", 0, 0, 0.1782], ["Gd", "1b", 0.5, 0.5, 0.6853], ["Cu", "1a", 0, 0, 0.391], ["Cu", "1b", 0.5, 0.5, 0.0973], ["Ti", "1a", 0, 0, 0.5989], ["Ti", "1b", 0.5, 0.5, 0.8921], ["O", "1a", 0, 0, 0.5085], ["O", "1a", 0, 0, 0.6989], ["O", "1b", 0.5, 0.5, 0.7873], ["O", "1b", 0.5, 0.5, 0.982], ["O", "2c", 0.5, 0, 0.1075], ["O", "2c", 0.5, 0, 0.2473], ["O", "2c", 0.5, 0, 0.3827], ["O", "2c", 0.5, 0, 0.6078], ["O", "2c", 0.5, 0, 0.8839]], "relaxed_in": "r²SCAN+U (U = 3 eV on Cu and 1.4 eV on Ti)", "starting_structure": "a calculated one from the Materials Project"}, "ground_state": {"method": "r²SCAN+U", "program": "dft", "energy_above_hull_meV_per_atom": 21}, "notes_on_the_results": {"notes": ["By their coarse meshes of k-points, the list's energies can be several meV off.", "Cu spins are opposed in all of the Cu1–Cu1 pairs at 3.88 Å and in all of the Cu2–Cu2 pairs at 3.88 Å. Gd spins are opposed in all of the Gd1–Gd1 pairs at 3.88 Å and in all of the Gd2–Gd2 pairs at 3.88 Å. The pairs of Cu spins that O bridges at over 140° are Cu–O–Cu at 3.88 Å (168 to 170°), all opposed.", "This is the lowest state found from 17 collinear starts. The list's distances and energies, per Gd or Cu atom, are from rougher runs with fewer k-points, on the structure relaxed from parallel spins. With the two compared states relaxed and with the full k-points, this state lies 76 meV per Gd or Cu atom below parallel spins. The list leaves out further states, from −2.0 up.", "The electrons with a U may settle in several states, and this is the lowest that a search found in this cell. A run that starts from free atoms' orbitals, with high parallel spins, ends instead in a metal. That lies 3 meV per atom above the lowest state that a search of the orbitals finds, with both on a starting guess that a learned potential had relaxed and DFT hadn't."]}}